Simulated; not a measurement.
{"step": "Si• + H₂ → Si–H + H", "site": "a dangling bond on Si, backed by two Si and one O", "place": "0.5 Å into the Si from interface 1, the upper (001) face of Si under SiO₂", "stack": "Al₂O₃/SiO₂ on Si(001)", "model": "The clean cell has 283 atoms and is 10.9 × 10.9 Å in the plane. It repeats 16 Å of Si, 5 Å of amorphous SiO₂, 10 Å of amorphous Al₂O₃ and 5 Å of amorphous SiO₂, with no vacuum. The cell is a periodic stack of 16 Å of Si(001), at its own r²SCAN lattice in the plane, and 10 Å of amorphous Al₂O₃, of about 3.2 g/cm³, with 5 Å of amorphous SiO₂ between them on each side. The channel's two faces have 24 Si–O and 4 Si–H bonds, and 2 Si–Si between their own atoms. The film has just enough oxygen to close every shell. The learned potentials NEP89 and PET-MAD melted the film and cooled it over about 160 ps, with restraints that kept the faces' chosen bonds, the layers and a small dipole, and kept it from crystallising. It was chosen from several such quenches for a clean gap and a weak field in the channel, in r²SCAN. r²SCAN made and undid 12 defects in it, to let it settle, and relaxed its atoms and its period. A real interface has many local structures, and this is only one model.", "method": "Plane-wave PAW DFT in our DFT code, with waves that fade out about a cutoff of 510 eV and end at 561, the one k-point (¼, ¼, ¼) and 0.01 eV of Gaussian smearing. A model of springs sketched routes for this step, with its possible partners and the sides from which they meet. A learned potential followed those, and proposed 3 routes. The meta-GGA r²SCAN took a single point at each one's top, and relaxed the ends of each, with all atoms free in a fixed lattice. It ran a climbing-image nudged elastic band of five inner images on 2 of them, and the one with about the lowest top is given, with a preference for the named bonds and for low ends. That path dipped under an end, so it was run again from the dip. The screened hybrid HSE06 then relaxed that route's ends and band again. The values in the double range-separated hybrid HISS and the long-range corrected hybrid LC-ωPBE are single points on HSE06's structures. The values in r²SCAN+rVV10 and the GGA RPBE are single points on r²SCAN's structures. The periodic images of each stage's fitted dipole are removed by this study's own model of layered dielectrics. Every functional's start, top and end were solved with a search for lower electronic states. This is one step at one site of one model, and another mechanism can be lower. The energies have no vibrations, tunnelling or temperature.", "known_errors": "Against 10 measured activation energies of H₂'s reaction with dangling bonds and of the H's loss, with zero-point terms, HSE06 was 0.35 eV off on average (16% of their size). That missed our marks, but beat predicting no change between like cases. The others' mean misses were: HISS 0.36 eV (17%), r²SCAN 0.39 eV (18%). At the Si and Ge of a channel, its barriers counted from H₂ in the gas were on average 0.33 eV too low (21%), and its energies to free an H atom 0.48 eV too high (18%). Some of the measured barriers count from H₂ dissolved in the oxide, which could move that first error by 0.1 eV (6%) either way. Those are all in Si, SiGe, SiC or SiO₂, and no other material's, passivant's or step's energy was checked. In 162 cases drawn at random, a wider search from another seed found a top over 0.1 eV lower in r²SCAN for 11, by up to 1.05 eV (65% of its barrier). In 124 cases, VASP's r²SCAN barrier on the same structures differed by 0.01 eV on average (0.9%). A site alone was relaxed once from the clean stack's structure, with no search for lower forms. ", "notes": ["In HSE06 and r²SCAN the H that is given off ends bonded to Si85, and not as a free atom."], "conventions": "The reaction energy is the end's less the start's. Each is this route's own local minimum, with the reactants or the products side by side, and their lowest form can lie well under it. Atoms keep their numbers in the clean stack, but for added ones and the site's own H, which follow those, and z runs across the layers. Each near atom is given in one periodic image, so a bond may cross the cell's edge. An IAO charge is an atom's charge in our DFT code's intrinsic atomic orbitals.", "bonds_in_HSE06": {"broken": ["H284–H285"], "formed": ["Si85–H285", "Si93–H284"]}, "barrier_eV": {"HSE06": 0.86, "HISS": 0.87, "LC-ωPBE": 0.85, "r²SCAN": 0.83, "r²SCAN+rVV10": 0.83, "RPBE": 0.92}, "reverse_barrier_eV": {"HSE06": 0.79, "HISS": 0.74, "LC-ωPBE": 0.68, "r²SCAN": 0.77, "r²SCAN+rVV10": 0.75, "RPBE": 0.89}, "reaction_energy_eV": {"HSE06": 0.07, "HISS": 0.13, "LC-ωPBE": 0.17, "r²SCAN": 0.06, "r²SCAN+rVV10": 0.08, "RPBE": 0.04}, "eV over the neutral dangling bond alone and H₂ in the gas": {"start": {"HSE06": 0.25, "HISS": 0.2, "LC-ωPBE": 0.24, "r²SCAN": 0.19, "r²SCAN+rVV10": 0.09, "RPBE": 0.51}, "top": {"HSE06": 1.11, "HISS": 1.06, "LC-ωPBE": 1.08, "r²SCAN": 1.02, "r²SCAN+rVV10": 0.92, "RPBE": 1.43}, "end": {"HSE06": 0.32, "HISS": 0.33, "LC-ωPBE": 0.4, "r²SCAN": 0.25, "r²SCAN+rVV10": 0.17, "RPBE": 0.54}}, "eV over the neutral passivated site alone and a free H atom": {"start": {"HSE06": -0.66, "HISS": -0.63, "LC-ωPBE": -0.56, "r²SCAN": -0.83, "r²SCAN+rVV10": -0.9, "RPBE": -0.63}, "top": {"HSE06": 0.2, "HISS": 0.24, "LC-ωPBE": 0.29, "r²SCAN": 0.0, "r²SCAN+rVV10": -0.07, "RPBE": 0.3}, "end": {"HSE06": -0.59, "HISS": -0.5, "LC-ωPBE": -0.39, "r²SCAN": -0.77, "r²SCAN+rVV10": -0.82, "RPBE": -0.59}}, "reaction_energy_between_the_separated_parts_eV": {"HSE06": 0.91, "HISS": 0.82, "LC-ωPBE": 0.79, "r²SCAN": 1.02, "r²SCAN+rVV10": 0.99, "RPBE": 1.13}, "agreement_of_the_functionals": {"spread_of_the_barrier": "0.09 eV, or 10% of HSE06's barrier", "all_give_the_reaction_energy_one_sign": true}, "paths": {"HSE06": {"distance_along_it_angstrom": [0.0, 0.22, 1.2, 2.08, 2.75, 3.59, 4.29], "uncorrected_energy_eV": [0.0, 0.0, 0.1, 0.86, 0.74, 0.29, 0.07], "lengths_angstrom": {"Si85–H285": [3.55, 3.59, 3.61, 3.3, 2.81, 1.83, 1.58], "Si93–H284": [3.01, 2.86, 2.26, 1.54, 1.48, 1.48, 1.48], "H284–H285": [0.74, 0.74, 0.76, 1.34, 2.12, 2.57, 2.54]}}, "r²SCAN": {"distance_along_it_angstrom": [0.0, 0.79, 1.49, 2.17, 2.88, 3.67, 4.39], "uncorrected_energy_eV": [0.0, 0.04, 0.16, 0.83, 0.75, 0.39, 0.06], "lengths_angstrom": {"Si85–H285": [3.54, 3.69, 3.65, 3.45, 2.87, 1.96, 1.58], "Si93–H284": [3.04, 2.52, 2.17, 1.54, 1.49, 1.48, 1.48], "H284–H285": [0.74, 0.74, 0.76, 1.39, 2.08, 2.52, 2.56]}}}, "hydrogen's_vibrations_in_r²SCAN": {"moving_atoms_with_all_others_held": ["H284", "H285"], "harmonic_modes_per_cm": {"start": [220, 306, 328, 378, 509, 4420], "top": ["720i", 209, 422, 558, 776, 1743], "end": [373, 618, 641, 752, 1628, 2161], "H₂ in the gas": [4437]}, "zero_point_energy_to_add_eV": {"barrier": {"H": -0.152, "D": -0.108}, "top_over_H₂_in_the_gas": {"H": -0.05, "D": -0.03}, "reverse_barrier": {"H": -0.153, "D": -0.108}, "reaction_energy": {"H": 0.001, "D": 0.001}}}, "rates": {"about": "Estimates as (kT/h) exp(−barrier/kT), with any zero-point term above, and with no entropy or tunnelling. They are for atoms that already lie as at that end, so the supply of a reactant isn't in them. A barrier under 0.15 eV has none, nor has a path with no top between its ends, or an end that is held or that lies over a dip. The isotope ratio is from the harmonic partition functions of the modes above. An error of 0.1 eV is a factor of 18 at 125 °C, and of 6 at 400 °C.", "forward at 125 °C": {"log10_per_second": {"HSE06": 4.0, "HISS": 3.8, "LC-ωPBE": 4.1, "r²SCAN": 4.3, "r²SCAN+rVV10": 4.3, "RPBE": 3.2}, "spread_in_decades": 1.1, "rate_over_that_with_D_for_every_moving_H": 5.1}, "forward at 400 °C": {"log10_per_second": {"HSE06": 7.8, "HISS": 7.8, "LC-ωPBE": 7.9, "r²SCAN": 8.1, "r²SCAN+rVV10": 8.1, "RPBE": 7.4}, "spread_in_decades": 0.7, "rate_over_that_with_D_for_every_moving_H": 3.0}, "reverse at 125 °C": {"log10_per_second": {"HSE06": 4.9, "HISS": 5.5, "LC-ωPBE": 6.2, "r²SCAN": 5.1, "r²SCAN+rVV10": 5.4, "RPBE": 3.6}, "spread_in_decades": 2.6, "rate_over_that_with_D_for_every_moving_H": 3.3}, "reverse at 400 °C": {"log10_per_second": {"HSE06": 8.4, "HISS": 8.8, "LC-ωPBE": 9.2, "r²SCAN": 8.5, "r²SCAN+rVV10": 8.7, "RPBE": 7.6}, "spread_in_decades": 1.6, "rate_over_that_with_D_for_every_moving_H": 2.0}}, "electrons_in_HSE06": {"gap of Si, eV": 1.13, "start": {"iao_charges": {"H284": 0.0, "H285": -0.01, "Si93": 0.53}, "hirshfeld_spins": {"Si93": 0.56}, "localised orbitals over the valence edge of Si": [{"eV": -0.12, "spin": "up", "filling": 1.0, "largest_shares": {"Si93": 0.38, "Si87": 0.08, "Si82": 0.07}}, {"eV": 1.58, "spin": "down", "filling": 0.0, "largest_shares": {"Si93": 0.18, "Si87": 0.05, "Si82": 0.04}}]}, "top": {"iao_charges": {"H284": -0.09, "H285": -0.03, "Si93": 0.69}, "hirshfeld_spins": {"H285": 0.56, "Si93": 0.14}}, "end": {"iao_charges": {"H284": -0.1, "H285": -0.07, "Si93": 0.69}, "hirshfeld_spins": {"Si80": 0.19, "Si94": 0.15, "H285": 0.14, "Si85": 0.11}, "localised orbitals over the valence edge of Si": [{"eV": 0.89, "spin": "down", "filling": 0.0, "largest_shares": {"Si80": 0.16, "H285": 0.14, "Si94": 0.13, "Si85": 0.08}}]}}, "ends_in_HSE06": {"start": [{"atom": "H284", "bonds_angstrom": {"H285": 0.743}}, {"atom": "H285", "bonds_angstrom": {"H284": 0.743}}, {"atom": "Si93", "bonds_angstrom": {"O97": 1.639, "Si87": 2.317, "Si82": 2.324}, "bond_angles_degrees": [101.6, 105.8, 113.1]}], "end": [{"atom": "H284", "bonds_angstrom": {"Si93": 1.483}}, {"atom": "H285", "bonds_angstrom": {"Si85": 1.581}}, {"atom": "Si93", "bonds_angstrom": {"H284": 1.483, "O97": 1.636, "Si87": 2.325, "Si82": 2.327}, "bond_angles_degrees": [101.2, 105.5, 108.6, 111.6, 113.9, 114.8]}]}, "near_atoms_in_HSE06_angstrom": {"start": {"H285": [-0.33, 0.47, 0.48], "H284": [0.33, 0.27, 0.2], "O105": [2.49, 0.13, 0.02], "Si93": [-0.46, -2.18, -1.37], "O218": [-1.77, -0.07, 2.16], "O99": [-1.9, 2.03, -0.84], "Si82": [-1.76, -0.66, -2.56], "Si94": [2.82, 0.98, -1.36], "Si95": [-0.64, 3.03, -1.08], "Si85": [0.99, 1.99, -2.44], "O106": [-0.12, 3.3, 0.44], "Si90": [-2.96, 0.87, -1.25], "O146": [1.04, 1.94, 2.55], "O101": [-3.54, 0.28, 0.16], "Si243": [3.35, -0.76, 1.07], "Si175": [-1.57, -1.49, 2.89], "O139": [2.46, -1.8, 1.91], "O142": [-2.06, -2.55, 1.79], "O97": [-1.48, -3.35, -0.87], "Si216": [-3.33, 0.29, 1.75], "Si281": [0.61, 3.35, 1.87], "Si77": [-0.35, 0.66, -3.87], "Si87": [1.0, -3.38, -2.71], "O107": [1.86, -4.64, 0.13], "Si92": [-2.69, -4.42, -1.03]}, "top, those over 0.1 Å from the start": {"H285": [0.0, 0.0, 0.0], "H284": [0.09, -1.32, -0.22]}, "end, those over 0.1 Å from the start": {"H285": [0.56, 0.59, -1.42], "H284": [0.14, -1.55, -0.12], "Si94": [2.89, 1.02, -1.31], "Si85": [0.88, 1.85, -2.33], "Si77": [-0.42, 0.69, -3.94]}}, "other_routes_in_r²SCAN": ["Its top lies 0.07 eV over the given one's."], "run_times": ["r²SCAN relaxation in our DFT code (283 atoms): 108 s on 16 vCPUs (AMD EPYC).", "r²SCAN single point with a search for lower states in our DFT code (283 atoms): 109 s on 16 vCPUs (AMD EPYC).", "sketches of the reaction's routes from a model of springs: 5 s on 2 vCPUs (Intel Xeon).", "searches for saddles and their ends with a learned potential, and not DFT (284 atoms): 82 s on one shared H100.", "r²SCAN single point in our DFT code, 3 runs (284 atoms): 101 to 169 s each on 16 vCPUs (Intel Xeon).", "r²SCAN relaxation of a reaction's end in our DFT code, 9 runs (284 atoms): 174 to 2,429 s each on 16 vCPUs (AMD EPYC, AMD EPYC 9755, Intel Xeon, Intel Xeon 6975P-C, Intel Xeon Platinum 8488C).", "r²SCAN elastic band in our DFT code, 3 runs (284 atoms): 1,554 to 1,838 s each on 32 vCPUs (AMD EPYC, Intel Xeon).", "r²SCAN single point with a search for lower states in our DFT code, 4 runs (282 to 284 atoms): 14 s each on one H100.", "r²SCAN relaxation of a reaction's end in our DFT code (282 atoms): 14 s on one H100.", "HSE06 relaxation in our DFT code (283 atoms): 501 s on 16 vCPUs (AMD EPYC).", "HSE06 single point with a search for lower states in our DFT code, 5 runs (282 to 284 atoms): 38 to 43 s each on one H100.", "HSE06 relaxation of a reaction's end in our DFT code, 3 runs (282 to 284 atoms): 27 to 28 s each on one H100.", "HSE06 elastic band in our DFT code (284 atoms): 305 s on one H100.", "HISS single point with a search for lower states in our DFT code, 4 runs (282 to 284 atoms): 53 to 54 s each on one H100.", "HISS single point with a search for lower states in our DFT code (283 atoms): 63 s on one H200.", "RPBE single point with a search for lower states in our DFT code, 5 runs (282 to 284 atoms): 11 to 13 s each on one H100.", "r²SCAN+rVV10 single point with a search for lower states in our DFT code, 5 runs (282 to 284 atoms): 13 to 14 s each on one H100.", "LC-ωPBE single point with a search for lower states in our DFT code, 5 runs (282 to 284 atoms): 81 to 94 s each on one H100.", "r²SCAN displacements of hydrogen in our DFT code, 3 runs (284 atoms): 963 to 1,128 s each on 16 vCPUs (AMD EPYC 9755, Intel Xeon 6975P-C)."]}